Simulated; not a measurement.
{"formula": "Cu4SnP10", "space_group": "R3m", "property": "a calculation that gave no result", "of": {"calculation": "a search for hops corrected in HSE06", "settings": {"ion": "Cu", "by": "interstitial", "directions": 1}}, "method": {"name": "a search for hops corrected in HSE06, for the crystal as relaxed in r²SCAN", "program": "dft"}, "structure": {"cell": {"a": 7.276, "c": 17.762}, "sites": [["Cu", "3a", 0, 0, 0], ["Cu", "9b", 0.1632, 0.8368, 0.2067], ["Sn", "3a", 0, 0, 0.4279], ["P", "3a", 0, 0, 0.873], ["P", "9b", 0.1631, 0.8369, 0.832], ["P", "9b", 0.1647, 0.8353, 0.7092], ["P", "9b", 0.1713, 0.8287, 0.3326]], "relaxed_in": "r²SCAN", "starting_structure": "a calculated one from the Materials Project"}, "ground_state": {"method": "r²SCAN", "program": "dft", "energy_above_hull_meV_per_atom": 0, "magnetic_order": "none"}, "notes_on_the_results": {"notes": ["No barrier is given for interstitial Cu, since one candidate hop's saddle wasn't reached or wasn't sought, and the learned potential's rough energy halfway along it, 0.99 eV in this supercell, leaves open that this hop gives a lower path, once 0.32 eV is allowed for that energy's error. The search ran in the learned potential PET-MAD, in a supercell of 60 atoms that repeats every 10.3 Å, with the crystal's lattice held. The interstitial is made by adding Cu⁺, against a uniform background charge. The lattice is r²SCAN's, and HSE06's own could give another barrier. r²SCAN by the DFT code ran first, and put the saddle that seems to limit the path at 0.89 eV above one form of the interstitial, which needn't be the lowest in r²SCAN, with no correction for the cell's size. That isn't HSE06's value. As the potential relaxes it in this supercell, without DFT, the interstitial can rest in several forms. Form A is at (0.33, 0.67, 0.02), with 3 P at 2.24 Å and 1 Sn at 2.55 Å (1 atom of Sn has moved 1.1 Å). Form B, which is 0.47 eV higher, is at (0.33, 0.67, 0.25), with 3 P at 2.51 Å, 1 Sn at 2.70 Å and 3 Cu at 2.45 Å. Form C, which is 0.67 eV higher, is at (0.08, 0.54, 0.19), with 3 P at 2.37 to 2.70 Å, 1 Sn at 2.55 Å and 2 Cu at 2.38 Å. Energies are counted from the interstitial's lowest form, and the potential's values, in the same supercell, are in brackets. Those values, all of the potential's other figures below and the lengths of the hops come from structures that the potential relaxed and DFT didn't. The interstitial's hop calculated in HSE06 is one from form A to form B, in which 2 atoms move together, by 3.26 and 2.27 Å, with its saddle at 0.33 eV (0.87). The potential's own energies, on structures that it relaxed and DFT didn't, give 0.87 eV in this supercell. Taken as they stand, DFT's give a path in the ab plane at 0.33 eV. That figure fails a check, so it may be far off, and doesn't count as a value. In the supercell the potential has 0.87 eV for the saddle that limits its own easiest path, and on the same structures, with no atom moved, a second potential, PET-OMat, has 0.36 eV.", "The remaining notes are on the crystal's structure and ground state.", "At its size, the gap in r²SCAN is typically 20 to 40% too narrow, by our tests, and can be under half the real one."]}, "run_times": {"this_calculation": ["HSE06 single point, 6 runs: from 18 s (15 atoms, 3×3×3 k-mesh) to 66 s (61 atoms, 4 k-points, charged cell) on 16 vCPUs, summing to 5.2 min.", "r²SCAN single point, 10 runs: from 9 s (15 atoms, 3×3×3 k-mesh) to 31 s (61 atoms, 4 k-points, charged cell) on 4 vCPUs (AMD EPYC), summing to 4.0 min.", "The learned potential PET-MAD, relaxations and nudged elastic bands for an interstitial's hops, then single points of the smaller cell in PET-OMat (61 atoms, at least 15 paths, minima and saddles relaxed again with 241 atoms): 2.0 h on 16 vCPUs (Intel Xeon).", "The learned potential PET-MAD, finite-difference Hessian to precondition DFT's steps, 2 runs (61 atoms): 43 to 45 s each on 4 vCPUs (AMD EPYC).", "Together these used 33 vCPU-hours."]}}